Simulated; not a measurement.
{"formula": "Tl2HgSnTe4", "space_group": "I-42m", "property": "spin–orbit splittings at the band edges", "method": {"name": "r²SCAN with spin–orbit coupling", "program": "dft", "known_error": "In our tests on 11 semiconductors with no atom heavier than tellurium, r²SCAN's split-off energies were typically 5% under the measured ones (in Carrier and Wei, arXiv:cond-mat/0403409), while its gaps are usually too narrow, and its spin splittings have had only one test against measurement (Sakano et al., arXiv:1205.3005)."}, "notes": ["The bands, and so the gap, were made self-consistent with spin–orbit coupling, with no atom moved.", "Coordinates of k are in the reciprocal axes of the conventional cell."], "caution": "Some of these results are doubtful; see the notes after them.", "structure": {"cell": {"a": 8.491, "c": 7.223}, "sites": [["Tl", "4c", 0, 0.5, 0], ["Hg", "2a", 0, 0, 0], ["Sn", "2b", 0, 0, 0.5], ["Te", "8i", 0.1819, 0.1819, 0.2606]], "relaxed_in": "r²SCAN+rVV10", "starting_structure": "a measured one from the Crystallography Open Database"}, "values": {"r²SCAN_gap_without_the_coupling_eV": 0.24, "r²SCAN_gap_with_the_coupling_eV": 0.18, "valence_top_at": "zone-boundary point k = (1, 0, 0)", "conduction_bottom_at": "near k = (0.49, 0.49, 0.27)", "valence_spin_splitting_meV": 0, "valence_spin_splitting_coefficient_α_eV_Å": 0.07, "conduction_spin_splitting_meV": 7}, "ground_state": {"method": "r²SCAN+rVV10", "program": "dft", "energy_above_hull_meV_per_atom": 0, "magnetic_order": "none"}, "notes_on_the_results": {"notes": ["r²SCAN's gap with the coupling, 0.18 eV, is well under HSE06's with spin–orbit coupling, 0.38, which can make the spin splittings many times too large.", "Without the coupling, neither edge is a threefold level that lies clear of the other bands, so no split-off energy is given.", "Spins at the valence edge: the band's two branches lie within 1 meV of each other. Near the zone-boundary point k = (1, 0, 0) they part by 2αk, with a linear coefficient α of 0.07 eV Å across [0 0 1] and next to nothing along it. The spins turn the opposite way to k as k goes round the point, in Dresselhaus's pattern. Their component along any one axis makes up at most 50% of their squared length, with each direction of k weighted by its splitting squared. Rashba's pattern makes up 0% of the spins' squared length, with the same weights.", "Spins at the conduction edge: the band's two branches lie 6.9 meV apart. The edge is a valley away from the k-points at which time reversal makes them meet, so it has no linear coefficient.", "The remaining notes are on the crystal's structure and ground state.", "In r²SCAN+rVV10, a gap as narrow as this crystal's is often half the real one, or less."]}, "run_times": {"this_property": ["r²SCAN single point, 2 runs (8 atoms): 8 s (32 k-points) and 19 s (144 k-points) on 4 vCPUs (AMD EPYC).", "r²SCAN single point with band energies, 4 runs (8 atoms, 5×5×5 k-mesh): from 15 s (bands at 10 k-points) to 35 s (bands at 60 k-points) on 4 vCPUs (AMD EPYC), summing to 85 s.", "r²SCAN+SOC single point with band energies (8 atoms, 4×4×4 k-mesh, with a search for the band edges over many further k-points): 33 s on 16 vCPUs (AMD EPYC).", "Together these used 16 vCPU-minutes."]}}